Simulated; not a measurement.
{"formula": "Sn(SO3)2", "space_group": "P2_1/c", "property": "point defect", "of": {"defect": "Sn vacancy"}, "method": {"name": "r²SCAN supercell at one k-point, searched from several starting structures in PBEsol, corrected for its size, and set against HSE06's band edges", "program": "VASP 6.6.1, with our DFT code for the band edges and the permittivity, and pydefect 0.10.1 for the correction"}, "notes": ["Charges from +4 to −4 were calculated, in a supercell of 72 atoms whose images lie 10.0 Å apart. There, at one mean-value k-point, away from Γ, VASP relaxed 78 defect structures with PBEsol, and then, with r²SCAN, the best at each charge that the defect held. A relaxation stops, often at its first step in the second functional, once it is predicted to gain under 4 meV more in the first or 8 meV in the second, and that gain is counted. One that runs out of steps may have up to 50 meV left. The size correction (after Kumagai and Oba) uses a static permittivity of 5.1 to 9.1 by axis.", "Only the nearest neighbours are listed, so longer bonds may be left out.", "The remaining notes are on the crystal's structure and ground state.", "The gap in r²SCAN is typically 20 to 30% too narrow, by our tests."], "caution": "Some of these results are doubtful; see the notes after them.", "values": {"stable_charges": null, "transition_levels": null, "formation_energy_with_fermi_level_at_valence_band_top_eV": null, "formation_energy_with_fermi_level_in_mid_gap_eV": null}, "structure": {"cell": {"a": 4.734, "b": 8.421, "c": 7.083, "beta": 114}, "sites": [["Sn", "2a", 0, 0, 0], ["S", "4e", 0.3432, 0.1589, 0.7092], ["O", "4e", 0.0859, 0.0769, 0.7522], ["O", "4e", 0.2746, 0.1619, 0.2107], ["O", "4e", 0.3693, 0.6511, 0.581]], "relaxed_in": "r²SCAN", "starting_structure": "a guess, made by putting other elements into another crystal's structure, and relaxing or resizing it with learned potentials"}, "ground_state": {"method": "r²SCAN", "program": "our DFT code", "energy_above_hull_meV_per_atom": 53, "magnetic_order": "none"}, "notes_on_the_results": {"notes": ["The band edges are HSE06's, by our DFT code, 4.4 eV apart. Aligned by the mean electrostatic potential, HSE06's valence-band top lies 0.66 eV below r²SCAN's, and its conduction-band bottom 0.24 eV above r²SCAN's, whose gap is 3.48 eV with the supercell's settings. These values leave out spin–orbit coupling, which hardly changes the ground state's gap. Unless it is said below, a deep level stays put while those edges move, so its depth changes by that edge's shift.", "The defect's levels aren't settled, since at a charge of +1 a run didn't finish or didn't settle, and at a charge of +4 the whole cell rearranged. Started from the same rearrangement, the perfect supercell gains nothing that matters in PBEsol, so the rearrangement is the defect's own, and reaches too far for this cell.", "The study goes on without counting those runs of the defect, so none of the numbers below is settled. That leaves no calculated state at a charge of +1, though one there may be stable. It may lie far lower, so any formation energy below may be far too high, and any charge beyond those that were calculated is a guess. As the Fermi level rises through the gap, the defect's charge goes from +4 to 0, then −2, then −4. (+4/0) isn't settled: at a charge of +3, its electron might trap itself in so polar a crystal, and no distortion that would trap it was calculated. The charge of 0 may not be stable at all, since the state at a charge of +1 may lie lower. (0/−2) lies 3.03 eV above the valence-band top and 1.35 eV below the conduction-band bottom. It takes more than one electron at once (negative U), and there the charge −1 lies 0.69 eV higher. (−2/−4) lies 3.97 eV above the valence-band top and 0.41 eV below the conduction-band bottom. It takes more than one electron at once, but there the charge −3 lies 0.05 eV higher with its hole self-trapped (and its self-interaction taken out), so near that a negative U isn't shown.", "At a charge of −4, its 6 nearest O (at first 2.05 Å away) move by 0.1 to 0.5 Å outwards. At a charge of −2, one O atom nearby moves 2.9 Å, and then has 2 S at 1.58 to 1.74 Å. At a charge of 0, one O atom nearby moves 2.9 Å, and then has 2 S at 1.55 to 1.78 Å, while one other O atom moves 2.9 Å. At a charge of +4, one O atom nearby moves 3.0 Å, and then has 2 S at 1.58 to 1.75 Å, while one other O atom moves 3.0 Å.", "Formation energy, not settled: 2.08 eV with the Fermi level in mid-gap (−1.58 eV at the valence-band top and −1.44 eV at the conduction-band bottom), under the conditions of growth that favour the defect most, with a chemical potential, counted from the element at 0 K, of −2.16 eV for Sn, in equilibrium with elemental S, solid SnO₂ from the Materials Project and solid Sn(SO₄)₂ from the Materials Project. Where the energy is below zero, the defect would form until it had moved the Fermi level. These energies put the crystal 53 meV per atom above its competing phases of other formulas, so it is taken as level with them, which narrows the chemical potentials' range or fixes them.", "At a charge of −3 the defect can capture an electron from the conduction-band bottom, which frees 0.45 eV. Its luminescence isn't settled, since its levels aren't, so these numbers are only for information. The atoms then move, by 3.3 amu^½ Å in mass-weighted distance, and give 1.54 eV to phonons, which is more than that, so it gives off no light. Of that relaxation, 0.40 eV is the correction for the cell's size, mostly for the ions' polarisation beyond it. The motion and its forces are only those within the cell. By the forces that set off that motion, the phonons' mean energy is 90 meV, and so the Huang–Rhys factor is 17. The two states' parabolas cross 0.19 eV up, which is the classical barrier to capture without light. Any error in HSE06's gap passes into these energies. This capture is at the level (−3/−4), 3.92 eV above the valence-band top and 0.45 eV below the conduction-band bottom. That isn't among the levels above, since the state at a charge of −3 misses being stable by 0.05 eV where it comes nearest. In that state the hole traps itself. 34% of its orbital is on one S, with 61% in all on three O nearby. The S's 3 bonds to O, of 1.44 to 1.62 Å, shorten by between 0.01 and 0.11 Å. At one O, the angle between its two bonds opens from 124° to 132°.", "At a charge of +4, +2, 0 and −2 at least one starting structure didn't settle, or rearranged the whole cell, and is left out. At a charge of −2 or above, the vacancy's holes can bond the anions around it in many ways. So further starting structures brought those anions together, or moved one towards the empty site. The most promising new structures, if any, were also relaxed in r²SCAN, and count where it finds them clearly lower. A still lower one isn't ruled out.", "These further numbers aren't settled. States at a charge of +3 and +2 aren't counted, since this method can't put a further, loosely held hole on the same footing as the trapped first one. If they are counted, then by r²SCAN's own states, at +4, +3, +2, 0, −1, −2, −3 and −4, without the trapped one, (+4/+3) lies 0.73 eV above the valence-band top, (+3/0) lies 0.98 eV above the valence-band top and the metastable (+3/+2) lies 1.60 eV above the valence-band top."], "on_the_method": {"known_error": "This sort of defect wasn't checked systematically, but donors' levels deeper than 0.1 eV were 0.4 eV from measured ones on average, and anion vacancies' 0.6 eV; formation energies were 0.5 eV off for Schottky and Frenkel pairs, nearly all in halides, and a like calculation of neutral oxygen vacancies was 0.8 eV off."}}, "run_times": {"this_property": ["Our DFT code, r²SCAN single point (18 atoms, 40 k-points): 17 s on 4 vCPUs (Intel Xeon).", "Our DFT code, HSE06 single point with band energies (18 atoms, 24 k-points, bands at 2 k-points): 40 s on 16 vCPUs (AMD EPYC).", "Our DFT code, r²SCAN single point with band energies (18 atoms, 72 k-points, bands at 4 k-points): 32 s on 4 vCPUs (Intel Xeon).", "Our DFT code, r²SCAN DFPT Γ-point phonons, permittivity and Born charges with their ground state (18 atoms, 40 k-points, further k-points of its own for the field's response): 29 s on 16 vCPUs (AMD EPYC).", "pydefect, finite-size charge corrections, 80 runs: 2 to 5 s each on 4 vCPUs, summing to 3.5 min.", "Its runs, timed or not, include those on the perfect crystal, and any on an element, but not those behind its hull of competing phases."]}}